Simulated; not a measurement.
{"formula": "Rb2PtH4", "space_group": "P4_2/mnm", "property": "band gap", "method": {"name": "HSE06, without phonons or spin–orbit coupling, but for the values that name the coupling", "program": "dft", "known_error": "In our tests on nine compounds of Pd, Pt or Ir without moments, none an oxide, fluoride or chloride, HSE06 missed the measured gap by 0.3 eV on average, either way."}, "notes": ["HSE06's band edges were sought on its k-mesh, at points where the ground state's bands lie at or near their edges, and where its own levels pointed to a narrower gap. So a place that symmetry doesn't fix is usually taken from those bands, and is only rough.", "The change that spin–orbit coupling makes to the gap is from HSE06 made self-consistent with it.", "Coordinates of k are in the reciprocal axes of the conventional cell."], "values": {"band_gap_eV": 4.45, "gap_type": "direct", "valence_top_at": "near k = (0.32, 0.32, 0)", "conduction_bottom_at": "near k = (0.32, 0.32, 0)", "least_direct_gap_eV": 4.45, "band_gap_with_spin_orbit_eV": 4.14, "gap_type_with_spin_orbit": "indirect, but nearly direct", "least_direct_gap_with_spin_orbit_eV": 4.15}, "structure": {"cell": {"a": 5.866, "c": 8.422}, "sites": [["Rb", "4d", 0, 0.5, 0.25], ["Pt", "2a", 0, 0, 0], ["H", "4e", 0, 0, 0.1957], ["H", "4f", 0.1988, 0.1988, 0]], "relaxed_in": "r²SCAN", "starting_structure": "a calculated one from the Materials Project"}, "ground_state": {"method": "r²SCAN", "program": "dft", "energy_above_hull_meV_per_atom": 0, "band_gap_eV": 3.64, "band_gap_with_spin_orbit_eV": 3.3, "magnetic_order": "none"}, "notes_on_the_results": {"notes": ["The valence bands are as high at Γ, to within 0.01 eV."]}, "run_times": {"this_property": ["HSE06 single point with band energies, 2 runs (14 atoms, bands at 1 k-point): 12 s (18 k-points) and 13 s (32 k-points) on 16 vCPUs (AMD EPYC).", "HSE06+SOC single point with band energies (14 atoms, 18 k-points, bands at 1 k-point): 40 s on 16 vCPUs (AMD EPYC).", "Together these used 17 vCPU-minutes."]}}